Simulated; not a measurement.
{"formula": "HfCoRhAl", "space_group": "F-43m", "property": "orbital make-up of the electronic states", "method": {"name": "r²SCAN, with Löwdin's projections of the states", "program": "our DFT code", "known_error": "In our tests on 61 crystals, our DFT code and VASP agreed within 0.05 eV on a centre and 1 point on a share nine times in ten, but another choice of orbitals often changes a share by 10 to 60% of itself, and typically moves a centre by 0.1 eV, or by 0.3 for an early metal's d and 0.7 for a metal's p."}, "notes": ["Our DFT code projects the states on free atoms' orbitals, made orthogonal by Löwdin's method, and our own script averages over energy, so counts and shares are approximate.", "A shell's centre is the mean energy of the middle 80% of its filled states, over all its element's atoms, and its marks are the means around their 10% and 90% points. Its count includes its share of the bonds, so a formally empty shell has one too.", "Energies are from the Fermi level, and states are counted down to −12 eV, or −17 for Hf 5d and Al 3p. A shell may have gaps between its marks, so its centre is a mean and needn't be a level. Weight in a distant band can pull a mark far out, and the centre too.", "Densities of states are of both spins, and are converged to about 5%, except beside narrow peaks and in dips. Those at the Fermi level are averaged over about 0.1 eV, so beside a steep edge they take in its tail.", "The rest of the states lies in shells that aren't named, such as most elements' outer s, or in no orbital, as between the atoms. Most metals' empty p shells aren't projected on, so their neighbours' counts and shares take in part of that weight.", "These states are calculated without spin–orbit coupling, which would split Hf 5d.", "The remaining notes are on the crystal's structure and ground state.", "r²SCAN puts the magnetic metals Cr, Fe and Co too low in energy beside many of their compounds, so one that has been made can seem unstable, most of all where that element is among its competing phases.", "r²SCAN can give a metal moments that are too large, or that the real one lacks, and can choose the wrong order."], "structure": {"cell": {"a": 6.166}, "sites": [["Hf", "4a", 0, 0, 0], ["Co", "4c", 0.25, 0.25, 0.25], ["Rh", "4d", 0.75, 0.75, 0.75], ["Al", "4b", 0.5, 0.5, 0.5]], "relaxed_in": "r²SCAN", "starting_structure": "a calculated one from the Open Quantum Materials Database"}, "values": {"filled_shells": {"Hf 5d": {"electrons_per_atom": 3.1, "centre_eV": -3.06, "lower_mark_eV": -5.9, "upper_mark_eV": -0.9}, "Co 3d": {"electrons_per_atom": 7.8, "centre_eV": -2.21, "lower_mark_eV": -3.9, "upper_mark_eV": -1.1}, "Rh 4d": {"electrons_per_atom": 8.3, "centre_eV": -3.32, "lower_mark_eV": -4.9, "upper_mark_eV": -1.7}, "Al 3p": {"electrons_per_atom": 2.4, "centre_eV": -3.44, "lower_mark_eV": -5.9, "upper_mark_eV": -0.8}}, "states_at_the_fermi_level_per_eV_per_atom": 0.28, "mean_states_per_eV_per_atom_in_ranges_from_the_fermi_level": {"−1.5 to 0 eV": 0.68, "−0.3 to 0 eV": 0.27, "0 to 0.3 eV": 0.28, "0 to 1.5 eV": 0.46}, "shares_at_the_fermi_level_percent": {"Hf 5d": 26, "Rh 4d": 24, "Co 3d": 20, "Al 3p": 19, "the rest": 11}, "states_at_the_fermi_level_per_eV_per_atom_of_its_element": {"Hf 5d": 0.3, "Co 3d": 0.22, "Rh 4d": 0.27, "Al 3p": 0.21}}, "ground_state": {"method": "r²SCAN", "program": "our DFT code", "energy_above_hull_meV_per_atom": 1, "magnetic_order": "antiferromagnetic"}, "notes_on_the_results": {"notes": ["Within 1.5 eV of the Fermi level the density of states, per eV and atom and averaged over about 0.1 eV, is highest (1.51) at the lower end of that range. Within 1.5 eV of the Fermi level it is lowest (0.27) at −0.25 eV."]}, "run_times": {"this_property": ["Our DFT code, r²SCAN single point with density of states (8 atoms, 384 k-points, 2,475-point k-mesh for the density of states, spin-polarised): 87 s on 16 vCPUs (Intel Xeon)."]}}